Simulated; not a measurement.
{"defect": "a vacancy of Si", "place": "8.5 Å into the Si₀.₇₅Ge₀.₂₅ from interface 1, strained Si₀.₇₅Ge₀.₂₅(110) under nitrided SiO₂", "stack": "nitrided SiO₂ on strained Si₀.₇₅Ge₀.₂₅(110)", "series": ["the vacancy at site 66 in a stack of nitrided SiO₂ on Si(110), and in stacks of the same bonding, by the channel's share of Ge"], "model": "The clean cell has 235 atoms and is 10.9 × 11.5 Å in the plane. It repeats 19 Å of Si₀.₇₅Ge₀.₂₅ and 13 Å of amorphous SiO₂, with no vacuum. In the plane the Si₀.₇₅Ge₀.₂₅ has r²SCAN's lattice constant of Si (a = 5.444 Å). The alloy has its share of Ge in each plane, at random, but its atoms that bond to the film's anions are all Si, and so are those that bear H. Its band edges are those of a 16-atom cell, which in r²SCAN lay within 0.06 eV (about 10% of the gap) of the mean of six random 64-atom ones. The film is one small, fully bonded network of about 2.3 g/cm³, which stands in for the glass. It has five N atoms near interface 1 and three near interface 2, but its band edges and permittivity are taken as the pure oxide's. The channel's atoms with one, two and three bonds to O or N number 11, 0 and 0 at interface 1, and 10, 0 and 1 at interface 2. The cell has the bonds of a model of nitrided SiO₂ on Si(110). That is one of 48 networks that were annealed by switching bonds under a model of springs, with four H atoms on chosen sorts of site. The learned potential PET-MAD relaxed the lowest, and r²SCAN chose among eight for a low energy, a clean gap, a small field in the channel and a usual density. The cell was aged until 47 anneals and pushes with PET-MAD proposed nothing that r²SCAN put 0.01 eV lower. r²SCAN then relaxed its atoms and its period. A real interface has many local structures, and this is only one.", "method": "Plane-wave PAW DFT in our DFT code, with waves that fade out about a cutoff of 510 eV and end at 561, the one k-point (¼, ¼, ¼) and 0.01 eV of Gaussian smearing. The meta-GGA r²SCAN and the screened hybrid HSE06 each relaxed all the atoms, at a fixed lattice. The learned potential PET-MAD, which knows no charge, relaxed 68 starts near this site and proposed 27 forms. Rough neutral single points, and then the relaxed states' orbitals, suggested which charges could be stable with the Fermi level between about -0.2 and 1.1 eV on HSE06's scale below. No charge past ±4 was tried, nor past ±2 in a cell that differs from the clean one only by an O atom or an added H. r²SCAN relaxed the likeliest forms, and some that were built by rule, with the charge +4, +3, +2, +1, 0, −1, −2, −3 or −4. In each charge that it held, it also relaxed any new form among the lowest two that another learned potential found from those forms and 32 or more distortions. That search had two rounds, whose starts and forms are counted together, repeats included. The second had more and other distortions, and handed up to twice as many forms to r²SCAN. HSE06 relaxed the lowest of them and further starts, with the charge +2, +1, 0, −1, −2, −3 or −4. Each charge's lowest state was then solved again, in every functional, with a free spin and a search for lower electronic states. A charge counts only if it stays at the defect. Its periodic images are removed by this study's own solution of Komsa and Pasquarello's model, with a Gaussian charge and a fitted dipole between layers of calculated permittivity, lined up at the far atoms. As a check, HSE06 relaxed each state again in a cell of twice the area, without that search. A layer's band edges are calculated apart, in the same functional on a k-mesh, and lined up by the potential at its inner atoms. They are the bulk material's, and lack a thin layer's confinement, though a monolayer's are those of the lone sheet. A crystal's have r²SCAN's shift from spin–orbit coupling, which nothing else has, and a glass's lie in the tails of its bands. No energy has vibrations or temperature.", "known_errors": "Against 10 measured levels of dangling bonds at Si and SiC under SiO₂, HSE06 was 0.58 eV off on average (28% of the gap). That failed our check, as it did no better between like cases than predicting no change. On Si its +1/0 levels were on average 0.31 eV too low (28%), and its 0/−1 levels 0.13 eV too high (12%). On SiC those of a C adatom over a second-layer C, which may not be the measured centre, were 2.01 eV too high (62%). Against 46 measured levels of main-group defects in bulk crystals, placed in the middle of such stacks' channels, HSE06 gave a value for 43, and was 0.13 eV off on average (7% of the gap). That missed our marks, but beat predicting no change between like cases. Against 24 measured levels of transition metals placed likewise, HSE06 was 0.18 eV off on average (13% of the gap). That passed our check. Against 9 measured levels in insulators, which are less surely assigned, HSE06 gave a value for 7, and was 0.54 eV off on average (8% of the insulator's calculated gap), mostly too low. That missed our marks, but beat predicting no change between like cases. Against 36 measured valence offsets at insulators, HSE06 was 0.73 eV off on average (36% of their size), mostly too low. That missed our marks, but beat predicting no change between like cases. HSE06's isotropic hyperfine couplings were a median of 22% from 9 measured ones. That missed our marks, but beat predicting no change between like cases. A 4×4 k-mesh moved r²SCAN's formation energies of seven defects by up to 0.03 eV (about 1%) in a stack on Si that is 12 Å wide, and a Si vacancy's by 0.18 eV (about 5%) in one of 11 Å. The search for forms had one round unless the method says two, and it can miss a lower one, above all in a glass. After one round, a harder search put some charge over 0.1 eV lower in r²SCAN in 18 of 70 random defects, by 0.55 eV on average (19% of those formation energies) and up to 1.3. After two, a third round did so in 8 of 50 others, by 0.47 eV on average (23% of those formation energies) and up to 1.0. A state with fewer than two unpaired electrons had our DFT code's light search for lower electronic states, and its standard one lowered none of 180 such states. In 139 defects, VASP's r²SCAN levels on the same structures differed by 0.02 eV on average (0.8% of the first layer's HSE06 gap).", "notes": ["At a level outside the gap of Si₀.₇₅Ge₀.₂₅, one of the two charges would in time give its carrier to those bands. It stays at the defect here, since this thin cell's gap is wider or its own atoms hold it."], "conventions": "Edges, levels and orbitals count from each functional's own valence edge of Si₀.₇₅Ge₀.₂₅, where that layer comes nearest to the defect. A formation energy has the Fermi level there, and exchanges atoms with Si. A solid element has its r²SCAN structure, a dense k-mesh, and no spin unless it's Cr, Mn, Fe, Co or Ni. Atoms keep their numbers in the clean stack. The near atoms' places count from the defect's centre, with z across the layers. Each is at its periodic image nearest that, so a bond may cross the cell's edge. An IAO charge is an atom's charge in our DFT code's intrinsic atomic orbitals. A distortion includes any shift of whole layers against each other, which so small a cell can exaggerate.", "the_site_in_the_clean_stack_in_HSE06": {"atoms": [{"atom": "Si66", "bonds_angstrom": ["Si 2.332", "Ge 2.378", "Ge 2.383", "Ge 2.385"], "bond_angles_degrees": [108.1, 109.1, 109.3, 109.4, 110.0, 110.9], "iao_charge": 0.07}], "distances_between_its_neighbours_angstrom": [3.85, 3.85, 3.86, 3.88, 3.88, 3.89]}, "band_edges_eV": {"HSE06": {"Si₀.₇₅Ge₀.₂₅": {"valence": 0.0, "conduction": 0.9}, "amorphous SiO₂": {"valence": -3.76, "conduction": 3.71}}, "HISS": {"Si₀.₇₅Ge₀.₂₅": {"valence": 0.0, "conduction": 1.16}, "amorphous SiO₂": {"valence": -4.25, "conduction": 4.3}}, "TASK": {"Si₀.₇₅Ge₀.₂₅": {"valence": 0.0, "conduction": 0.82}, "amorphous SiO₂": {"valence": -3.54, "conduction": 4.95}}, "r²SCAN": {"Si₀.₇₅Ge₀.₂₅": {"valence": 0.0, "conduction": 0.55}, "amorphous SiO₂": {"valence": -3.17, "conduction": 3.2}}, "G₀W₀ from HSE06, in the bulk crystal, on HSE06's scale, with no like correction to the defect's levels": {"known_error": "G₀W₀'s edges aren't shown to be better than the hybrids'. It has no vertex terms or vibrations, its gap of Si is 1.41 eV, or 26% over the 1.12 measured at room temperature, and a start from r²SCAN made seven crystals' gaps 6 to 15% narrower.", "Si₀.₇₅Ge₀.₂₅": {"valence": -0.55, "conduction": 0.61}}}, "lowest held charges as the Fermi level rises through the gap of Si₀.₇₅Ge₀.₂₅": {"HSE06": ["0", "−1", "−2"], "HISS": ["+1", "0", "−1", "−2"], "TASK": ["0", "−1", "−2"], "r²SCAN": ["0", "−1"]}, "charge_transition_levels": [{"charges": "+2/+1", "eV": {"HSE06": -0.24, "HISS": -0.11, "TASK": -0.49, "r²SCAN": -0.39}, "against Si₀.₇₅Ge₀.₂₅": {"under the valence edge": ["HSE06", "HISS", "TASK", "r²SCAN"]}, "in_HSE06": {"both_charges_can_be_the_lowest": true, "mass_weighted_distortion_angstrom_root_u": 4.6, "from the edges of Si₀.₇₅Ge₀.₂₅, eV": {"over_valence": -0.24, "under_conduction": 1.13}, "from the edges of amorphous SiO₂, eV": {"over_valence": 3.53, "under_conduction": 3.95}, "at the fixed atoms of charge +2": {"vertical_level_eV": -0.08, "relaxation_energy_eV": 0.16}, "at the fixed atoms of charge +1": {"vertical_level_eV": -0.38, "relaxation_energy_eV": 0.15}, "eV in a cell of twice the area": -0.22}}, {"charges": "+1/0", "eV": {"HSE06": -0.13, "HISS": 0.15, "TASK": -0.28, "r²SCAN": -0.21}, "against Si₀.₇₅Ge₀.₂₅": {"under the valence edge": ["HSE06", "TASK", "r²SCAN"], "in the gap": ["HISS"]}, "in_HSE06": {"both_charges_can_be_the_lowest": true, "mass_weighted_distortion_angstrom_root_u": 9.3, "from the edges of Si₀.₇₅Ge₀.₂₅, eV": {"over_valence": -0.13, "under_conduction": 1.02}, "from the edges of amorphous SiO₂, eV": {"over_valence": 3.64, "under_conduction": 3.83}, "at the fixed atoms of charge +1": {"vertical_level_eV": 0.16, "relaxation_energy_eV": 0.29}, "at the fixed atoms of charge 0": {"vertical_level_eV": -0.38, "relaxation_energy_eV": 0.25}, "eV in a cell of twice the area": -0.17}}, {"charges": "0/−1", "eV": {"HSE06": 0.53, "HISS": 0.71, "TASK": 0.35, "r²SCAN": 0.29}, "against Si₀.₇₅Ge₀.₂₅": {"in the gap": ["HSE06", "HISS", "TASK", "r²SCAN"]}, "in_HSE06": {"both_charges_can_be_the_lowest": true, "from the edges of Si₀.₇₅Ge₀.₂₅, eV": {"over_valence": 0.53, "under_conduction": 0.37}, "from the edges of amorphous SiO₂, eV": {"over_valence": 4.29, "under_conduction": 3.18}, "at the fixed atoms of charge 0": {"vertical_level_eV": 0.68, "relaxation_energy_eV": 0.15}, "at the fixed atoms of charge −1": {"vertical_level_eV": 0.34, "relaxation_energy_eV": 0.19}, "eV in a cell of twice the area": 0.55}}, {"charges": "−1/−2", "eV": {"HSE06": 0.8, "HISS": 1.14, "TASK": 0.71, "r²SCAN": 0.58}, "against Si₀.₇₅Ge₀.₂₅": {"in the gap": ["HSE06", "HISS", "TASK"], "over the conduction edge": ["r²SCAN"]}, "in_HSE06": {"both_charges_can_be_the_lowest": true, "from the edges of Si₀.₇₅Ge₀.₂₅, eV": {"over_valence": 0.8, "under_conduction": 0.09}, "from the edges of amorphous SiO₂, eV": {"over_valence": 4.57, "under_conduction": 2.91}, "at the fixed atoms of charge −1": {"vertical_level_eV": 0.96, "relaxation_energy_eV": 0.15}, "at the fixed atoms of charge −2": {"vertical_level_eV": 0.58, "relaxation_energy_eV": 0.22}, "eV in a cell of twice the area": 0.63}}, {"charges": "−2/−3", "eV": {"HSE06": 1.14, "HISS": 1.37, "TASK": 1.04, "r²SCAN": 0.89}, "against Si₀.₇₅Ge₀.₂₅": {"over the conduction edge": ["HSE06", "HISS", "TASK", "r²SCAN"]}, "in_HSE06": {"both_charges_can_be_the_lowest": true, "from the edges of Si₀.₇₅Ge₀.₂₅, eV": {"over_valence": 1.14, "under_conduction": -0.24}, "from the edges of amorphous SiO₂, eV": {"over_valence": 4.9, "under_conduction": 2.57}, "at the fixed atoms of charge −2": {"vertical_level_eV": 1.28, "relaxation_energy_eV": 0.14}, "at the fixed atoms of charge −3": {"vertical_level_eV": 1.0, "relaxation_energy_eV": 0.14}, "eV in a cell of twice the area": 1.27}}], "U = E(q+1) + E(q−1) − 2E(q), in eV, by q": {"+1": {"HSE06": 0.11, "HISS": 0.26, "TASK": 0.21, "r²SCAN": 0.17}, "0": {"HSE06": 0.65, "HISS": 0.56, "TASK": 0.62, "r²SCAN": 0.5}, "−1": {"HSE06": 0.28, "HISS": 0.43, "TASK": 0.36, "r²SCAN": 0.29}, "−2": {"HSE06": 0.34, "HISS": 0.23, "TASK": 0.34, "r²SCAN": 0.31}, "−3": {"r²SCAN": 0.26}}, "charge_states": [{"charge": "+2", "formation_energy_eV": {"HSE06": 3.75, "HISS": 3.96, "r²SCAN": 3.87}, "in_HSE06": {"net_spin_moment_mu_B": 0, "atoms": [{"atom": "Si68", "bonds_angstrom": {"Si76": 2.352, "Si67": 2.356, "Si60": 2.361}, "bond_angles_degrees": [108.5, 108.8, 110.6], "iao_charge": 0.03, "iao_charge_in_the_clean_stack": -0.01}, {"atom": "Ge72", "bonds_angstrom": {"Si82": 2.377, "Si50": 2.39, "Si62": 2.398}, "bond_angles_degrees": [107.5, 110.3, 110.4], "iao_charge": -0.04, "iao_charge_in_the_clean_stack": -0.09}, {"atom": "Ge78", "bonds_angstrom": {"Si75": 2.406, "Si79": 2.407, "Ge87": 2.432}, "bond_angles_degrees": [109.2, 110.4, 111.3], "iao_charge": 0.03, "iao_charge_in_the_clean_stack": -0.06}, {"atom": "Ge55", "bonds_angstrom": {"Si49": 2.375, "Si57": 2.386, "Si39": 2.403}, "bond_angles_degrees": [112.1, 112.8, 113.4], "iao_charge": 0.04, "iao_charge_in_the_clean_stack": -0.09}], "distances_across_the_defect_angstrom": {"Si68–Ge78": 3.75, "Si68–Ge72": 3.76, "Ge72–Ge78": 3.8, "Si68–Ge55": 3.9, "Ge72–Ge55": 3.94, "Ge78–Ge55": 3.98}, "largest_move_of_a_host_atom_angstrom": {"within 5 Å": 0.1, "beyond": 0.05}, "localised_orbitals": [{"eV": -0.08, "spin": "both", "filling": 0.0, "share_on_the_near_atoms": 0.65, "largest_shares": {"Si68": 0.18, "Ge72": 0.11, "Ge78": 0.09, "Ge55": 0.07}}, {"eV": 0.04, "spin": "both", "filling": 0.0, "share_on_the_near_atoms": 0.64, "largest_shares": {"Ge55": 0.22, "Ge78": 0.19, "Si39": 0.04, "Ge87": 0.04}}, {"eV": 0.19, "spin": "both", "filling": 0.0, "share_on_the_near_atoms": 0.67, "largest_shares": {"Ge72": 0.19, "Si68": 0.13, "Ge55": 0.07, "Ge78": 0.05}}], "included_correction_for_periodic_images_eV": 0.08, "near_atoms_angstrom": {"Si68": [1.29, 1.84, 0.05], "Ge72": [1.33, -1.92, 0.06], "Ge78": [-1.36, -0.01, 1.95], "Ge55": [-1.42, -0.02, -2.03], "Si60": [2.63, 1.87, -1.89], "Si67": [-0.08, 3.75, 0.05], "Si76": [2.63, 1.87, 1.99], "Si50": [2.68, -1.93, -1.91], "Si49": [-2.72, -2.0, -1.83], "Si62": [-0.07, -3.86, 0.11], "Si57": [-2.75, 1.96, -1.92], "Si82": [2.69, -1.96, 2.0], "Ge87": [0.1, -0.03, 3.89], "Si79": [-2.71, -2.01, 1.94], "Si75": [-2.74, 1.97, 1.95], "Si39": [0.03, -0.03, -3.95], "Si56": [-1.34, 3.82, -1.92]}}, "change of HSE06's formation energy in a cell of twice the area, eV": 0.09}, {"charge": "+1", "formation_energy_eV": {"HSE06": 3.51, "HISS": 3.85, "r²SCAN": 3.48}, "in_HSE06": {"net_spin_moment_mu_B": 1, "atoms": [{"atom": "Si68", "bonds_angstrom": {"Si76": 2.333, "Si67": 2.334, "Si60": 2.335}, "bond_angles_degrees": [109.1, 109.6, 111.0], "iao_charge": -0.05, "iao_charge_in_the_clean_stack": -0.01}, {"atom": "Ge72", "bonds_angstrom": {"Si62": 2.376, "Si82": 2.391, "Si50": 2.408}, "bond_angles_degrees": [107.0, 107.2, 109.8], "iao_charge": -0.03, "iao_charge_in_the_clean_stack": -0.09}, {"atom": "Ge78", "bonds_angstrom": {"Si79": 2.414, "Si75": 2.454, "Ge87": 2.502}, "bond_angles_degrees": [101.2, 103.5, 107.1], "iao_charge": -0.04, "iao_charge_in_the_clean_stack": -0.06}, {"atom": "Ge55", "bonds_angstrom": {"Si49": 2.384, "Si57": 2.419, "Si39": 2.468}, "bond_angles_degrees": [104.5, 107.9, 109.6], "iao_charge": -0.02, "iao_charge_in_the_clean_stack": -0.09}], "distances_across_the_defect_angstrom": {"Ge78–Ge55": 3.39, "Ge72–Ge78": 3.48, "Ge72–Ge55": 3.64, "Si68–Ge78": 3.67, "Si68–Ge55": 3.78, "Si68–Ge72": 3.8}, "largest_move_of_a_host_atom_angstrom": {"within 5 Å": 0.32, "beyond": 0.09}, "hirshfeld_spins": {"Si68": 0.42, "Ge78": 0.08}, "hyperfine_couplings_MHz": [{"atom": "Si68", "isotope": "Si-29", "isotropic": -318.3, "principal_values": [-425.8, -265.4, -263.5]}, {"atom": "Ge78", "isotope": "Ge-73", "isotropic": -42.7, "principal_values": [-48.8, -40.1, -39.2]}, {"atom": "Ge72", "isotope": "Ge-73", "isotropic": -16.5, "principal_values": [-18.4, -16.1, -14.9]}, {"atom": "Ge84", "isotope": "Ge-73", "isotropic": -13.8, "principal_values": [-17.8, -11.9, -11.6]}], "localised_orbitals": [{"eV": -0.42, "spin": "up", "filling": 1.0, "share_on_the_near_atoms": 0.61, "largest_shares": {"Si68": 0.27, "Ge78": 0.07}}, {"eV": 0.2, "spin": "up", "filling": 0.0, "share_on_the_near_atoms": 0.63, "largest_shares": {"Ge55": 0.22, "Ge78": 0.15, "Si39": 0.06, "Ge87": 0.05}}, {"eV": 0.22, "spin": "down", "filling": 0.0, "share_on_the_near_atoms": 0.61, "largest_shares": {"Ge55": 0.17, "Ge72": 0.15, "Si57": 0.04, "Si68": 0.04}}, {"eV": 0.28, "spin": "down", "filling": 0.0, "share_on_the_near_atoms": 0.63, "largest_shares": {"Ge78": 0.22, "Ge55": 0.09, "Ge72": 0.06, "Si75": 0.05}}], "included_correction_for_periodic_images_eV": 0.01, "near_atoms_angstrom": {"Ge78": [-1.29, -0.09, 1.64], "Ge55": [-1.34, -0.07, -1.75], "Ge72": [1.23, -1.9, 0.06], "Si68": [1.34, 1.9, 0.04], "Ge87": [0.05, -0.04, 3.75], "Si50": [2.66, -1.92, -1.88], "Si67": [-0.05, 3.78, 0.05], "Si60": [2.67, 1.93, -1.88], "Si39": [0.01, -0.03, -3.81], "Si75": [-2.7, 1.9, 1.92], "Si76": [2.66, 1.92, 1.96], "Si57": [-2.72, 1.92, -1.89], "Si49": [-2.73, -2.01, -1.81], "Si82": [2.67, -1.95, 1.98], "Si62": [-0.08, -3.88, 0.12], "Si79": [-2.72, -2.02, 1.93], "Si56": [-1.34, 3.8, -1.9]}}, "change of HSE06's formation energy in a cell of twice the area, eV": 0.1}, {"charge": "0", "formation_energy_eV": {"HSE06": 3.39, "HISS": 4.0, "r²SCAN": 3.27}, "in_HSE06": {"net_spin_moment_mu_B": 0, "atoms": [{"atom": "Si68", "bonds_angstrom": {"Si67": 2.349, "Si76": 2.353, "Si60": 2.487}, "bond_angles_degrees": [100.7, 101.2, 106.8], "iao_charge": 0.01, "iao_charge_in_the_clean_stack": -0.01}, {"atom": "Ge72", "bonds_angstrom": {"Si50": 2.389, "Si62": 2.396, "Si82": 2.502}, "bond_angles_degrees": [99.6, 100.6, 108.0], "iao_charge": -0.08, "iao_charge_in_the_clean_stack": -0.09}, {"atom": "Ge78", "bonds_angstrom": {"Si75": 2.42, "Ge87": 2.449, "Si79": 2.567}, "bond_angles_degrees": [98.2, 99.8, 106.6], "iao_charge": -0.04, "iao_charge_in_the_clean_stack": -0.06}, {"atom": "Ge55", "bonds_angstrom": {"Si49": 2.387, "Si39": 2.42, "Si57": 2.522}, "bond_angles_degrees": [100.7, 101.0, 108.1], "iao_charge": -0.1, "iao_charge_in_the_clean_stack": -0.09}], "distances_across_the_defect_angstrom": {"Si68–Ge78": 2.87, "Ge72–Ge55": 3.04, "Ge72–Ge78": 3.52, "Ge78–Ge55": 3.53, "Si68–Ge72": 3.54, "Si68–Ge55": 3.58}, "largest_move_of_a_host_atom_angstrom": {"within 5 Å": 0.54, "beyond": 0.23}, "localised_orbitals": [{"eV": -0.37, "spin": "both", "filling": 1.0, "share_on_the_near_atoms": 0.42, "largest_shares": {"Ge55": 0.09, "Si68": 0.06, "Ge72": 0.04, "Ge78": 0.03}}, {"eV": 0.67, "spin": "both", "filling": 0.0, "share_on_the_near_atoms": 0.62, "largest_shares": {"Ge55": 0.12, "Ge72": 0.11, "Ge78": 0.07, "Si68": 0.06}}, {"eV": 0.82, "spin": "both", "filling": 0.0, "share_on_the_near_atoms": 0.63, "largest_shares": {"Si68": 0.14, "Ge78": 0.11, "Ge72": 0.07, "Si79": 0.05}}], "included_correction_for_periodic_images_eV": 0.0, "near_atoms_angstrom": {"Ge78": [-1.03, 0.31, 1.71], "Si68": [1.03, 1.72, 0.31], "Ge72": [1.06, -1.79, -0.2], "Ge55": [-1.08, -0.3, -1.76], "Si60": [2.48, 1.76, -1.71], "Si79": [-2.53, -1.78, 1.84], "Si57": [-2.57, 1.73, -1.84], "Si82": [2.54, -1.85, 1.82], "Si67": [-0.06, 3.79, 0.1], "Si76": [2.62, 1.96, 2.02], "Si49": [-2.7, -2.06, -1.88], "Si50": [2.68, -2.02, -1.94], "Ge87": [0.08, 0.07, 3.88], "Si62": [-0.06, -3.89, 0.06], "Si39": [0.01, -0.14, -3.92], "Si75": [-2.71, 2.03, 1.98], "Si56": [-1.33, 3.71, -1.87]}}, "change of HSE06's formation energy in a cell of twice the area, eV": 0.05, "higher_forms_without_the_electronic_search": {"r²SCAN": [{"eV_higher": 0.08, "net_spin_moment_mu_B": 2}, {"eV_higher": 0.23, "net_spin_moment_mu_B": 0}, {"eV_higher": 1.49, "net_spin_moment_mu_B": 0, "new_bonds_angstrom": {"Si59–Si68": 2.54}, "broken_bonds_angstrom": {"Si59–Si60": 3.58}}, {"eV_higher": 1.69, "net_spin_moment_mu_B": 0, "new_bonds_angstrom": {"Si60–Si76": 2.46, "Si68–Ge78": 2.52, "Si68–Si96": 2.45}, "broken_bonds_angstrom": {"Si60–Si68": 3.85, "Si76–Si96": 3.55}}]}}, {"charge": "−1", "formation_energy_eV": {"HSE06": 3.91, "HISS": 4.71, "r²SCAN": 3.55}, "in_HSE06": {"net_spin_moment_mu_B": 1, "atoms": [{"atom": "Si68", "bonds_angstrom": {"Si67": 2.339, "Si60": 2.344, "Si76": 2.395}, "bond_angles_degrees": [103.8, 104.6, 105.4], "iao_charge": -0.09, "iao_charge_in_the_clean_stack": -0.01}, {"atom": "Ge72", "bonds_angstrom": {"Si62": 2.401, "Si82": 2.405, "Si50": 2.512}, "bond_angles_degrees": [99.8, 101.3, 104.3], "iao_charge": -0.04, "iao_charge_in_the_clean_stack": -0.09}, {"atom": "Ge78", "bonds_angstrom": {"Si79": 2.426, "Ge87": 2.459, "Si75": 2.543}, "bond_angles_degrees": [98.9, 100.1, 105.0], "iao_charge": -0.04, "iao_charge_in_the_clean_stack": -0.06}, {"atom": "Ge55", "bonds_angstrom": {"Si57": 2.415, "Si39": 2.421, "Si49": 2.465}, "bond_angles_degrees": [99.8, 101.5, 102.2], "iao_charge": -0.21, "iao_charge_in_the_clean_stack": -0.09}], "distances_across_the_defect_angstrom": {"Ge72–Ge78": 2.9, "Si68–Ge55": 3.24, "Ge78–Ge55": 3.41, "Ge72–Ge55": 3.43, "Si68–Ge78": 3.48, "Si68–Ge72": 3.5}, "largest_move_of_a_host_atom_angstrom": {"within 5 Å": 0.51, "beyond": 0.2}, "hirshfeld_spins": {"Si68": 0.28, "Ge55": 0.15, "Si49": 0.06, "Si76": 0.06}, "hyperfine_couplings_MHz": [{"atom": "Si68", "isotope": "Si-29", "isotropic": -438.5, "principal_values": [-502.6, -408.4, -404.4]}, {"atom": "Ge55", "isotope": "Ge-73", "isotropic": -171.9, "principal_values": [-183.4, -167.0, -165.4]}, {"atom": "Si49", "isotope": "Si-29", "isotropic": -66.5, "principal_values": [-80.3, -60.6, -58.6]}, {"atom": "Si76", "isotope": "Si-29", "isotropic": -55.7, "principal_values": [-65.9, -52.0, -49.3]}], "localised_orbitals": [{"eV": -0.05, "spin": "up", "filling": 1.0, "share_on_the_near_atoms": 0.56, "largest_shares": {"Si68": 0.12, "Ge78": 0.09, "Ge55": 0.05, "Ge72": 0.04}}, {"eV": 0.13, "spin": "down", "filling": 1.0, "share_on_the_near_atoms": 0.6, "largest_shares": {"Ge55": 0.13, "Si68": 0.09, "Ge78": 0.08, "Ge72": 0.05}}, {"eV": 0.35, "spin": "up", "filling": 1.0, "share_on_the_near_atoms": 0.65, "largest_shares": {"Ge55": 0.19, "Si68": 0.17, "Si49": 0.06, "Si76": 0.05}}, {"eV": 0.96, "spin": "down", "filling": 0.0, "share_on_the_near_atoms": 0.61, "largest_shares": {"Ge78": 0.11, "Ge72": 0.1, "Si68": 0.08, "Ge55": 0.06}}, {"eV": 1.02, "spin": "up", "filling": 0.0, "share_on_the_near_atoms": 0.61, "largest_shares": {"Ge72": 0.16, "Ge78": 0.13, "Si75": 0.07, "Si50": 0.06}}, {"eV": 1.17, "spin": "down", "filling": 0.0, "share_on_the_near_atoms": 0.64, "largest_shares": {"Si68": 0.17, "Ge72": 0.08, "Ge55": 0.08, "Ge78": 0.05}}], "included_correction_for_periodic_images_eV": 0.03, "near_atoms_angstrom": {"Ge78": [-1.05, -0.28, 1.67], "Ge72": [1.02, -1.73, 0.26], "Ge55": [-1.09, 0.12, -1.72], "Si68": [1.17, 1.76, -0.07], "Si50": [2.52, -1.82, -1.76], "Si75": [-2.56, 1.76, 1.84], "Si49": [-2.61, -1.82, -1.82], "Si76": [2.58, 1.86, 1.87], "Si67": [-0.02, 3.77, 0.01], "Si60": [2.64, 1.97, -1.88], "Si57": [-2.7, 1.91, -1.98], "Ge87": [0.08, -0.1, 3.85], "Si62": [-0.06, -3.86, 0.14], "Si82": [2.67, -1.99, 1.99], "Si79": [-2.68, -2.05, 1.95], "Si39": [-0.05, 0.04, -3.9], "Si56": [-1.37, 3.84, -1.91]}}, "change of HSE06's formation energy in a cell of twice the area, eV": 0.07, "higher_forms_without_the_electronic_search": {"r²SCAN": [{"eV_higher": 0.03, "net_spin_moment_mu_B": 1}, {"eV_higher": 0.07, "net_spin_moment_mu_B": 1}, {"eV_higher": 1.47, "net_spin_moment_mu_B": 1, "new_bonds_angstrom": {"Si59–Si68": 2.54}, "broken_bonds_angstrom": {"Si59–Si60": 3.69}}, {"eV_higher": 1.82, "net_spin_moment_mu_B": 1, "new_bonds_angstrom": {"Si60–Si76": 2.46, "Si68–Ge78": 2.51, "Si68–Si96": 2.46}, "broken_bonds_angstrom": {"Si60–Si68": 3.83, "Si76–Si96": 3.53}}]}}, {"charge": "−2", "formation_energy_eV": {"HSE06": 4.72, "HISS": 5.85, "r²SCAN": 4.13}, "in_HSE06": {"net_spin_moment_mu_B": 0, "atoms": [{"atom": "Si68", "bonds_angstrom": {"Si67": 2.319, "Si76": 2.4, "Si60": 2.416}, "bond_angles_degrees": [99.3, 101.8, 103.1], "iao_charge": -0.07, "iao_charge_in_the_clean_stack": -0.01}, {"atom": "Ge72", "bonds_angstrom": {"Si62": 2.378, "Si82": 2.442, "Si50": 2.463}, "bond_angles_degrees": [97.8, 101.1, 102.5], "iao_charge": -0.15, "iao_charge_in_the_clean_stack": -0.09}, {"atom": "Ge78", "bonds_angstrom": {"Ge87": 2.456, "Si75": 2.493, "Si79": 2.508}, "bond_angles_degrees": [96.7, 99.0, 100.8], "iao_charge": -0.08, "iao_charge_in_the_clean_stack": -0.06}, {"atom": "Ge55", "bonds_angstrom": {"Si39": 2.412, "Si49": 2.45, "Si57": 2.451}, "bond_angles_degrees": [98.1, 101.8, 102.1], "iao_charge": -0.2, "iao_charge_in_the_clean_stack": -0.09}], "distances_across_the_defect_angstrom": {"Si68–Ge78": 3.01, "Ge72–Ge78": 3.05, "Si68–Ge55": 3.19, "Ge72–Ge55": 3.23, "Ge78–Ge55": 3.36, "Si68–Ge72": 3.44}, "largest_move_of_a_host_atom_angstrom": {"within 5 Å": 0.53, "beyond": 0.12}, "localised_orbitals": [{"eV": 0.49, "spin": "both", "filling": 1.0, "share_on_the_near_atoms": 0.62, "largest_shares": {"Ge55": 0.2, "Ge78": 0.1, "Si39": 0.06, "Ge87": 0.04}}, {"eV": 0.61, "spin": "both", "filling": 1.0, "share_on_the_near_atoms": 0.64, "largest_shares": {"Si68": 0.16, "Ge72": 0.13, "Si62": 0.05, "Si67": 0.05}}, {"eV": 1.3, "spin": "both", "filling": 0.0, "share_on_the_near_atoms": 0.62, "largest_shares": {"Si68": 0.11, "Ge78": 0.1, "Ge72": 0.09, "Ge55": 0.05}}], "included_correction_for_periodic_images_eV": 0.11, "near_atoms_angstrom": {"Ge78": [-0.96, 0.01, 1.63], "Si68": [1.0, 1.69, 0.08], "Ge55": [-1.03, 0.0, -1.73], "Ge72": [0.99, -1.75, 0.08], "Si60": [2.54, 1.87, -1.78], "Si50": [2.57, -1.93, -1.8], "Si49": [-2.6, -1.87, -1.83], "Si76": [2.55, 1.88, 1.89], "Si79": [-2.58, -1.89, 1.91], "Si75": [-2.62, 1.85, 1.91], "Si57": [-2.64, 1.83, -1.93], "Si67": [-0.03, 3.77, 0.04], "Si82": [2.61, -1.97, 1.9], "Ge87": [0.06, -0.03, 3.87], "Si62": [-0.03, -3.9, 0.11], "Si39": [-0.04, -0.04, -3.93], "Si56": [-1.37, 3.8, -1.89]}}, "change of HSE06's formation energy in a cell of twice the area, eV": -0.1, "higher_forms_without_the_electronic_search": {"HSE06": [{"eV_higher": 0.04, "net_spin_moment_mu_B": 2}], "r²SCAN": [{"eV_higher": 0.02, "net_spin_moment_mu_B": 2}, {"eV_higher": 1.26, "net_spin_moment_mu_B": 0, "new_bonds_angstrom": {"Ge55–Si60": 2.7, "Si59–Si68": 2.54, "Si60–Ge72": 2.67}, "broken_bonds_angstrom": {"Si59–Si60": 3.87}}]}}, {"charge": "−3", "formation_energy_eV": {"HSE06": 5.86, "HISS": 7.22, "r²SCAN": 5.01}, "in_HSE06": {"net_spin_moment_mu_B": 1, "atoms": [{"atom": "Si68", "bonds_angstrom": {"Si67": 2.35, "Si76": 2.384, "Si60": 2.392}, "bond_angles_degrees": [102.3, 102.6, 102.7], "iao_charge": -0.01, "iao_charge_in_the_clean_stack": -0.01}, {"atom": "Ge72", "bonds_angstrom": {"Si82": 2.421, "Si62": 2.427, "Si50": 2.428}, "bond_angles_degrees": [97.3, 99.3, 100.0], "iao_charge": -0.25, "iao_charge_in_the_clean_stack": -0.09}, {"atom": "Ge78", "bonds_angstrom": {"Si75": 2.446, "Si79": 2.484, "Ge87": 2.487}, "bond_angles_degrees": [96.3, 98.9, 100.1], "iao_charge": -0.17, "iao_charge_in_the_clean_stack": -0.06}, {"atom": "Ge55", "bonds_angstrom": {"Si57": 2.434, "Si39": 2.439, "Si49": 2.447}, "bond_angles_degrees": [98.5, 99.8, 101.2], "iao_charge": -0.22, "iao_charge_in_the_clean_stack": -0.09}], "distances_across_the_defect_angstrom": {"Si68–Ge78": 3.11, "Si68–Ge55": 3.2, "Ge72–Ge78": 3.2, "Ge78–Ge55": 3.22, "Ge72–Ge55": 3.25, "Si68–Ge72": 3.28}, "largest_move_of_a_host_atom_angstrom": {"within 5 Å": 0.47, "beyond": 0.09}, "hirshfeld_spins": {"Si68": 0.3, "Ge78": 0.07, "Ge72": 0.06, "Ge55": 0.05}, "hyperfine_couplings_MHz": [{"atom": "Si68", "isotope": "Si-29", "isotropic": -525.8, "principal_values": [-593.6, -492.8, -491.0]}, {"atom": "Ge78", "isotope": "Ge-73", "isotropic": -87.1, "principal_values": [-91.3, -86.2, -83.6]}, {"atom": "Si79", "isotope": "Si-29", "isotropic": -77.3, "principal_values": [-89.4, -72.1, -70.5]}, {"atom": "Ge55", "isotope": "Ge-73", "isotropic": -45.1, "principal_values": [-47.8, -44.4, -42.9]}], "localised_orbitals": [{"eV": 0.81, "spin": "up", "filling": 1.0, "share_on_the_near_atoms": 0.65, "largest_shares": {"Ge78": 0.16, "Si68": 0.12, "Si79": 0.06, "Ge55": 0.04}}, {"eV": 0.86, "spin": "down", "filling": 1.0, "share_on_the_near_atoms": 0.62, "largest_shares": {"Ge55": 0.18, "Ge78": 0.13, "Si39": 0.07, "Ge87": 0.05}}, {"eV": 1.03, "spin": "up", "filling": 1.0, "share_on_the_near_atoms": 0.61, "largest_shares": {"Ge72": 0.16, "Ge78": 0.06, "Ge55": 0.06, "Si68": 0.05}}, {"eV": 1.04, "spin": "down", "filling": 1.0, "share_on_the_near_atoms": 0.61, "largest_shares": {"Ge72": 0.18, "Ge78": 0.06, "Si68": 0.05, "Si82": 0.04}}, {"eV": 1.61, "spin": "down", "filling": 0.0, "share_on_the_near_atoms": 0.64, "largest_shares": {"Si68": 0.23, "Ge78": 0.06, "Ge72": 0.05, "Si79": 0.05}}], "included_correction_for_periodic_images_eV": 0.23, "near_atoms_angstrom": {"Ge78": [-1.11, 0.07, 1.57], "Ge55": [-1.07, 0.05, -1.65], "Si68": [1.11, 1.64, 0.05], "Ge72": [1.13, -1.64, 0.05], "Si60": [2.6, 1.86, -1.81], "Si49": [-2.61, -1.85, -1.83], "Si67": [-0.02, 3.7, 0.05], "Si76": [2.59, 1.86, 1.91], "Si79": [-2.62, -1.87, 1.93], "Si50": [2.66, -1.99, -1.81], "Ge87": [0.01, -0.03, 3.79], "Si57": [-2.68, 1.85, -1.95], "Si62": [0.04, -3.8, 0.11], "Si82": [2.66, -2.02, 1.89], "Si75": [-2.7, 1.88, 1.97], "Si39": [-0.05, -0.04, -3.86], "Si56": [-1.36, 3.78, -1.89]}}, "change of HSE06's formation energy in a cell of twice the area, eV": 0.03}], "HSE06's levels beyond that range, without the electronic search, eV": {"−3/−4": 1.4}, "charges_tried_and_not_held": {"r²SCAN": {"+4": "a hole lay in the stack's own filled states, wholly or in part", "+3": "a hole lay in the stack's own filled states, wholly or in part"}}, "agreement_of_the_functionals": {"formation_energies_of_one_sign": "6 of 6"}, "run_times": ["r²SCAN relaxation in our DFT code (235 atoms): 61 s on 16 vCPUs (AMD EPYC).", "search of the defect's forms with the learned potential PET-MAD, 2 runs (234 atoms): 225 to 308 s each on 16 vCPUs (AMD EPYC, Intel Xeon).", "r²SCAN single point with a search for lower states in our DFT code, 2 runs (234 to 235 atoms): 123 to 362 s each on 16 vCPUs (AMD EPYC, Intel Xeon 6975P-C).", "r²SCAN rough single points on the proposed forms in our DFT code, 8 runs (234 atoms): 28 to 162 s each on 16 vCPUs (AMD EPYC 9755, Intel Xeon, Intel Xeon 6975P-C).", "r²SCAN relaxation in our DFT code, 57 runs (234 atoms): 11 to 35 s each on one H100.", "relaxations with a learned potential, and not DFT, 14 runs (234 atoms): 5 to 13 s each on one shared H100.", "r²SCAN single point with a search for lower states in our DFT code, 6 runs (234 atoms): 12 to 37 s each on one H100.", "HSE06 relaxation in our DFT code (235 atoms): 268 s on 16 vCPUs (AMD EPYC).", "HSE06 single point with a search for lower states in our DFT code (235 atoms): 37 s on one H200.", "HSE06 relaxation in our DFT code, 15 runs (234 to 469 atoms): 15 to 116 s each on one H100.", "HSE06 single point with a search for lower states in our DFT code, 16 runs (234 atoms): 34 to 149 s each on one H100.", "HISS single point with a search for lower states in our DFT code, 6 runs (234 atoms): 48 to 180 s each on one H100.", "HISS single point with a search for lower states in our DFT code (235 atoms): 57 s on one H200.", "TASK single point with a search for lower states in our DFT code, 6 runs (234 atoms): 15 to 17 s each on one H100.", "TASK single point with a search for lower states in our DFT code (235 atoms): 108 s on 16 vCPUs (AMD EPYC).", "HSE06 relaxation in our DFT code (470 atoms): 32 s on one H200."]}